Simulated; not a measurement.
{"formula": "Ba3YNb2O9", "space_group": "P-3m1", "property": "Bader charges", "method": {"name": "r²SCAN, with Bader's analysis of the density", "program": "our DFT code", "known_error": "In our tests on over 100 crystals, our DFT code's and VASP's mean charges of an element differed by 0.01 e in the median, and by about 0.3 e at most, in perchlorates, where our DFT code's match a calculation with all the electrons."}, "notes": ["A Bader charge is not an oxidation state: in a salt it's usually smaller, and in an alloy it also counts how the atoms share the space.", "Our own script averages the atoms' charges, and gives any maximum of the density on a bond between two like atoms of a non-metal or metalloid to those atoms.", "Electrons between the atoms, as in an electride, count as an atom's unless the density has a maximum there.", "The remaining notes are on the crystal's structure and ground state.", "Without a U, r²SCAN can turn an insulating oxide or halide with moments into a metal.", "r²SCAN can give a metal moments that are too large, or that the real one lacks, and can choose the wrong order."], "caution": "The crystal's structure or ground state is in some doubt; see the notes after the results.", "structure": {"cell": {"a": 5.917, "c": 7.263}, "sites": [["Ba", "1a", 0, 0, 0], ["Ba", "2d", "1/3", "2/3", 0.3304], ["Y", "1b", 0, 0, 0.5], ["Nb", "2d", "1/3", "2/3", 0.8366], ["O", "3e", 0.5, 0, 0], ["O", "6i", 0.1752, 0.8248, 0.6813]], "relaxed_in": "r²SCAN", "starting_structure": "a calculated one from the Alexandria database"}, "values": {"mean_charges_e": {"Ba": 1.58, "Y": 2.17, "Nb": 2.68, "O": -1.36}, "mean_basin_volumes_Å3": {"Ba": 22.5, "Y": 11.8, "Nb": 9.4, "O": 13.6}}, "ground_state": {"method": "r²SCAN", "program": "our DFT code", "energy_above_hull_meV_per_atom": 13, "magnetic_order": "antiferromagnetic", "kind_of_order_is_decided_in_this_method": false}, "notes_on_the_results": {"notes": ["The remaining notes are on the crystal's structure and ground state.", "The magnetic order is undecided, since the lowest states are too close to rank with confidence.", "The ground state's Fermi level lies about 0.4 eV above a gap of about 3.1 eV, with 2 electrons between them for every 30 atoms."]}, "run_times": {"this_property": ["Our DFT code, r²SCAN single point with Bader charges (30 atoms, 243 k-points, spin-polarised): 36 s on 16 vCPUs (AMD EPYC)."]}}